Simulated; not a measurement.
{"formula": "InGa2N3", "space_group": "Cmc2_1", "property": "point defect", "of": {"defect": "interstitial H"}, "method": {"name": "HSE06 supercell at one k-point, with the atoms held where r²SCAN left them after a search in PBEsol, and corrected for its size", "program": "VASP 6.6.1, with our DFT code for the band gap and the permittivities, and pydefect 0.10.1 for the correction", "known_error": "Hydrogen's levels were 0.09 eV from measured ones on average in eight semiconductors."}, "notes": ["Charges from +1 to −1 were calculated, in a supercell of 72 atoms whose images lie 9.9 Å apart. There, at one mean-value k-point, away from Γ, VASP relaxed twelve defect structures with PBEsol, and then, with r²SCAN, the best at each charge that the defect held. A relaxation stops, often at its first step in the second functional, once it is predicted to gain under 4 meV more in the first or 8 meV in the second, and that gain is counted. One that runs out of steps may have up to 50 meV left. The size correction (after Kumagai and Oba) uses a static permittivity of 10.6 to 12.0 by axis.", "Only its likeliest places were calculated, so a lower one may have been missed. Only the nearest neighbours are listed, so longer bonds may be left out.", "A shallow level's depth isn't the hybrid's own, since the model takes its mass and permittivity from the study in r²SCAN.", "The remaining notes are on the crystal's structure and ground state.", "The gap in r²SCAN is typically 20 to 30% too narrow, by our tests."], "caution": "Some of these results are doubtful; see the notes after them.", "structure": {"cell": {"a": 9.919, "b": 5.72, "c": 5.335}, "sites": [["In", "4a", 0, 0.1751, 0], ["Ga", "8b", 0.1705, 0.3366, 0.4968], ["N", "4a", 0, 0.1926, 0.5935], ["N", "8b", 0.1804, 0.3467, 0.1304]], "relaxed_in": "r²SCAN", "starting_structure": "a calculated one from the Materials Project"}, "values": {"host_band_gap_eV": 2.16, "stable_charges": [1, 0], "transition_levels": [{"charges": "+1/0", "above_valence_band_eV": 2.15, "below_conduction_band_eV": 0.02, "kind": "shallow donor"}]}, "ground_state": {"method": "r²SCAN", "program": "our DFT code", "energy_above_hull_meV_per_atom": 12, "magnetic_order": "none"}, "notes_on_the_results": {"notes": ["VASP then ran HSE06 on two of the defect's structures and on the perfect cell, with the atoms held. Those are the states that were stable in r²SCAN or might become so, and the hybrid hasn't tested any other charge. The valence-band top is the perfect cell's highest level, moved by r²SCAN's step from its k-point to the true top, and the gap of 2.2 eV is HSE06's by our DFT code.", "As the Fermi level rises through the gap, the defect's charge goes from +1 to 0. (+1/0) is shallow: no deeper state of its electron was found, and a hydrogen-like model with a calculated band mass of 0.15 free-electron masses binds it by roughly 0.016 eV. No negative state was found to be stable in the gap.", "Counting from the valence-band top, the study from r²SCAN's energies, in the same gap, has (+1/0) shallow, about 0.016 eV from the conduction-band bottom by a hydrogen-like model.", "At a charge of +1, it has 1 N at 1.04 Å.", "In HSE06 some of the charge is in a band at a charge of 0, so that state is left out.", "These further numbers aren't settled. A state at a charge of 0 isn't counted, since some of the charge is in a band. If it is counted, then by HSE06's own states, at +1 and 0, (+1/0) lies 0.77 eV inside the conduction band. The energy of so spread an electron depends on the cell. At its one k-point, the perfect crystal's lowest empty level lies 1.16 eV above the conduction-band bottom, and the electron gains up to 0.14 eV by exchange with itself."]}, "run_times": {"this_property": ["Our DFT code, r²SCAN single point (12 atoms, 72 k-points): 5 s on 4 vCPUs (Intel Xeon 6975P-C).", "Our DFT code, HSE06 single point (12 atoms, 90 k-points): 46 s on 16 vCPUs (AMD EPYC).", "Our DFT code, r²SCAN single point with band energies (12 atoms, 150 k-points, bands at 4 k-points): 10 s on 4 vCPUs (AMD EPYC 9R45).", "Our DFT code, r²SCAN DFPT Γ-point phonons, permittivity and Born charges with their ground state (12 atoms, 144 k-points, 576-point k-mesh for the density and further k-points of its own for the field's response): 6.2 min on 4 vCPUs (AMD EPYC).", "pydefect, finite-size charge corrections, 13 runs: 2 to 4 s each on 4 vCPUs (AMD EPYC), summing to 37 s.", "Its runs, timed or not, include those on the perfect crystal, and the semilocal search for the defect's structures."]}}